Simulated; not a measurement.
{"formula": "Sc8CTe4S3", "space_group": "R-3m", "property": "plasma frequency and Fermi velocity", "method": {"name": "r²SCAN", "program": "The DFT code and BoltzTraP2 26.3.1", "known_error": "In our tests on 28 metals, its plasma frequencies missed the measured ones by 13% in the median and were mostly too high, most of all in the magnets Fe and FeSn, at 1.7 and 2.6 times the measured."}, "notes": ["BoltzTraP2 interpolated the bands from 3588 irreducible k-points. The sums over the Fermi surface are at 300 K, without spin–orbit coupling. The plasma frequency is Drude's, unscreened. All electrons are taken to have one mean free path λ, which isn't calculated. Correlations that make electrons heavier are left out."], "values": {"plasma_frequency_eV": 2.1, "rms_fermi_velocity_1e5_m_per_s": 3.12, "resistivity_times_mean_free_path_1e-16_ohm_m2": 38.1, "lowest_plasma_frequency_eV": 1.21, "highest_plasma_frequency_eV": 2.42, "resistivity_times_mean_free_path_along_best_axis_1e-16_ohm_m2": 29.6, "resistivity_times_mean_free_path_along_worst_axis_1e-16_ohm_m2": 90.4}, "structure": {"cell": {"a": 7.621, "c": 19.697}, "sites": [["Sc", "6c", 0, 0, 0.2663], ["Sc", "18h", 0.1507, 0.8493, 0.0637], ["C", "3a", 0, 0, 0], ["Te", "3b", 0, 0, 0.5], ["Te", "9d", 0.5, 0, 0.5], ["S", "9e", 0.5, 0, 0]], "relaxed_in": "r²SCAN", "starting_structure": "a calculated one from the Alexandria database"}, "ground_state": {"method": "r²SCAN", "program": "dft", "energy_above_hull_meV_per_atom": 50, "magnetic_order": "none"}, "notes_on_the_results": {"notes": ["The plasma frequency is 2.42 eV in the ab plane and 1.21 along c, with a root mean square of 2.10. On their own k-mesh, these sums have 0.36 states per eV and atom at the Fermi level.", "The resistivity times λ is 29.6 × 10⁻¹⁶ Ω m² in the ab plane and 90.4 along c, with a harmonic mean of 38.1."]}, "run_times": {"this_property": ["r²SCAN single point with band energies, 13 runs (16 atoms, 5×5×5 k-mesh): from 9 s (bands at 32 k-points) to 80 s (bands at 1,313 k-points) on 16 vCPUs (AMD EPYC), summing to 8.2 min.", "BoltzTraP2, band interpolation and Boltzmann transport, 5 runs (16 atoms, 6 bands): from 2 s (32 irreducible k-points) to 13 s (1,313 irreducible k-points) on 4 vCPUs (AMD EPYC), summing to 25 s.", "BoltzTraP2, band interpolation and Boltzmann transport (16 atoms, 6 bands, 3,588 irreducible k-points): 46 s on 32 vCPUs (Intel Xeon).", "Together these used 2.6 vCPU-hours."]}}